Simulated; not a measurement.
{"formula": "CaGeSiO5", "space_group": "C2/c", "property": "point defect", "of": {"defect": "Ge on Si's site"}, "method": {"name": "HSE06 supercell at one k-point, with the atoms held where r²SCAN left them after a search in PBEsol, and corrected for its size", "program": "VASP 6.6.1, with our DFT code for the band gap and the permittivities, and pydefect 0.10.1 for the correction"}, "notes": ["Charges from +2 to −2 were calculated, in a supercell of 80 atoms whose images lie 9.6 Å apart. There, at one mean-value k-point, away from Γ, VASP relaxed 17 defect structures with PBEsol, and then, with r²SCAN, the best at each charge that the defect held. A relaxation stops, often at its first step in the second functional, once it is predicted to gain under 4 meV more in the first or 8 meV in the second, and that gain is counted. One that runs out of steps may have up to 50 meV left. The size correction (after Kumagai and Oba) uses a static permittivity of 9.5 to 11.9 by axis.", "An electron that might trap itself beside it wasn't sought.", "The remaining notes are on the crystal's structure and ground state.", "The gap in r²SCAN is typically 20 to 30% too narrow, by our tests."], "caution": "Some of these results are doubtful; see the notes after them.", "structure": {"cell": {"a": 6.483, "b": 8.606, "c": 6.767, "beta": 113.52}, "sites": [["Ca", "4e", 0, 0.3326, 0.25], ["Ge", "4a", 0, 0, 0], ["Si", "4e", 0, 0.6843, 0.25], ["O", "4e", 0, 0.0714, 0.25], ["O", "8f", 0.1014, 0.2063, 0.6121], ["O", "8f", 0.1887, 0.433, 0.9148]], "relaxed_in": "r²SCAN", "starting_structure": "a calculated one from the Open Quantum Materials Database"}, "values": {"stable_charges": null, "transition_levels": null}, "ground_state": {"method": "r²SCAN", "program": "our DFT code", "energy_above_hull_meV_per_atom": 0, "magnetic_order": "none"}, "notes_on_the_results": {"notes": ["VASP then ran HSE06 on three of the defect's structures and on the perfect cell, with the atoms held. Those are the states that were stable in r²SCAN or might become so, and the hybrid hasn't tested any other charge. The valence-band top is the perfect cell's highest level, moved by r²SCAN's step from its k-point to the true top, and the gap of 5.7 eV is HSE06's by our DFT code.", "Its levels in HSE06 aren't settled, since the study in r²SCAN, with self-interaction taken out, traps a hole on it, and the hybrid binds it less than that study does, and by under 0.6 eV if at all, on a structure from that study.", "Counting from the valence-band top, the study from r²SCAN's energies, in the same gap, has (+1/0) at 0.96 eV. That study's energy at a charge of +1 isn't plain r²SCAN's, whose self-interaction tends to spread a carrier. The trapped hole's energy is taken from its orbital, as calculated in the same structure without that carrier. Not all of that study's levels are settled.", "These further numbers aren't settled. By HSE06's own states, at +1, 0 and −2, (+1/0) lies 0.36 eV above the valence-band top."], "on_the_method": {"known_error": "This sort of defect wasn't checked systematically, but donors' levels deeper than 0.1 eV were 0.3 eV from measured ones on average, and anion vacancies' 0.5 eV."}}, "run_times": {"this_property": ["Our DFT code, r²SCAN single point (16 atoms, 63 k-points): 8 s on 4 vCPUs (AMD EPYC).", "Our DFT code, HSE06 single point with band energies (16 atoms, 30 k-points, bands at 1 k-point): 46 s on 16 vCPUs (AMD EPYC).", "Our DFT code, r²SCAN single point with band energies (16 atoms, 135 k-points, bands at 4 k-points): 15 s on 4 vCPUs (AMD EPYC).", "Our DFT code, r²SCAN DFPT Γ-point phonons, permittivity and Born charges with their ground state (16 atoms, 63 k-points, further k-points of its own for the field's response): 18 s on 16 vCPUs (AMD EPYC).", "pydefect, finite-size charge corrections, 20 runs: 2 to 3 s each on 4 vCPUs (AMD EPYC), summing to 49 s.", "Its runs, timed or not, include those on the perfect crystal, and the semilocal search for the defect's structures."]}}